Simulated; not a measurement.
{"formula": "KTi3F9", "space_group": "C2", "property": "relaxed structure and formation energy", "method": {"name": "r²SCAN+U (U = 1.4 eV on Ti)", "program": "dft", "known_error": "On oxides and halides with a U in our tests, it missed measured formation enthalpies by 0.03 eV per atom and volumes by 1% on average. Its competing phases and elements may have used any of our builds. Put on one zero, their energies agreed within 0.13 meV per atom in nine of ten, but about one magnetic run in fifty ended in another state."}, "notes": ["A learned potential took the relaxation's first steps, and DFT finished it. No distortion of lower symmetry was looked for, except any that an order of spins or orbitals brings, so the crystal may be unstable against one.", "The hull is built from a list of measured and predicted phases of these elements, in the same method. Most of those were relaxed by a learned potential and then loosely by DFT, which in a few left the potential's cell as it was.", "The energies of the metals with a U, and of O₂, F₂ and Cl₂, each have a shift that is fitted to measured formation enthalpies.", "In our tests on fluorides of Cr and Co, the method favoured the metal's higher valence by about 0.2 eV per metal atom, which bears on the energy above the hull.", "The states at the Fermi level are averaged over about 0.1 eV.", "A label such as Ti1 counts that element's sites, in the structure's order.", "The formation energy is relative to bcc K, Ti's fitted energy and F₂'s fitted energy.", "Our list of phases has no other structure of this formula, so none was compared.", "r²SCAN+U can choose the wrong magnetic order, or give one to a crystal that really has none.", "A U can give moments to a compound with one d electron that really has none, as it does the metal SrVO₃, and VO₂, whose ions really pair.", "With a U, an order of the d orbitals can distort a crystal far more than it really does."], "caution": "Some of these results are doubtful; see the notes after them.", "values": {"formation_energy_eV_per_atom": -3.508, "energy_above_hull_meV_per_atom": 41, "band_gap_eV": 0.0, "states_at_fermi_level_per_eV_per_atom": 0.24, "unenhanced_sommerfeld_coefficient_mJ_per_K2_per_mol_of_atoms": 0.56, "density_g_per_cm3": 2.91, "volume_Å3_per_atom": 15.53, "magnetic_order": "ferromagnetic", "kind_of_order_is_decided_in_this_method": false, "net_moment_μB_per_formula_unit": 4.0, "dimensions_of_bonding": 3, "is_polar": true, "nearest_neighbours_Å": {"Ti–F": 1.98, "K–F": 2.79}, "neighbours": {"K": "8 F at 2.79 to 3.19 Å [2 more F at 3.58 Å]", "Ti1 and Ti2": "6 F at 1.98 to 2.06 Å [TiF₆ octahedron, angles 80 to 100°]", "F1": "2 Ti at 1.98 Å (177° apart)", "F2": "2 Ti at 2.04 Å (141° apart) and 2 K at 2.79 Å", "F3 and F4": "2 Ti at 2.00 to 2.03 Å (143 to 146° apart)", "F5": "2 Ti at 2.03 and 2.06 Å (139° apart) and 2 K at 3.00 and 3.14 Å", "F6": "2 Ti at 1.98 Å (175° apart) and 1 K at 3.19 Å"}, "shortest_distances_of_other_pairs_Å": {"K–Ti": 3.8, "Ti–Ti": 3.82, "K–K": 3.96}, "lowest_mixture_of_other_formulas": [{"formula": "KTiF4", "space_group": "Pnma", "share_of_atoms": 0.462, "formation_energy_eV_per_atom": -3.549, "structure_is_from": "the Materials Project"}, {"formula": "TiF3", "space_group": "C2/c", "share_of_atoms": 0.308, "formation_energy_eV_per_atom": -3.682, "structure_is_from": "the Materials Project"}, {"formula": "TiF2", "space_group": "Fm-3m", "share_of_atoms": 0.231, "formation_energy_eV_per_atom": -3.371, "structure_is_from": "the Materials Project"}], "energy_above_that_mixture_meV_per_atom": 41}, "structure": {"cell": {"a": 7.68, "b": 13.288, "c": 3.96, "beta": 91.91}, "sites": [["K", "2a", 0, 0, 0], ["Ti", "2b", 0, 0.4485, 0.5], ["Ti", "4c", 0.2489, 0.6992, 0.4959], ["F", "2a", 0, 0.4521, 0], ["F", "2b", 0, 0.1485, 0.5], ["F", "2b", 0, 0.7429, 0.5], ["F", "4c", 0.1987, 0.3472, 0.5186], ["F", "4c", 0.2062, 0.5481, 0.5076], ["F", "4c", 0.2439, 0.1942, 0.0033]], "relaxed_in": "r²SCAN+U (U = 1.4 eV on Ti)", "before_relaxation": {"source": "a calculated one from the Alexandria database", "space_group": "P6/mmm", "cell": {"a": 7.732, "c": 3.986}, "sites": [["K", "1a", 0, 0, 0], ["Ti", "3g", 0.5, 0, 0.5], ["F", "3f", 0.5, 0, 0], ["F", "6m", 0.2045, 0.409, 0.5]]}}, "notes_on_the_results": {"notes": ["The crystal's relaxation began in space group P6/mmm with 13 atoms in the primitive cell, and didn't keep that symmetry.", "Through its 6 F, each Ti shares corners with 6 Ti (Ti–F–Ti 139 to 177°). That count leaves out K.", "The magnetic order is undecided, since the lowest states are too close to rank with confidence.", "Occupations of the d shells' natural orbitals, out of 1 for each spin, with U = 1.4 eV on Ti: Ti2, majority 0.98, 0.38, 0.16, 0.15, 0.08 and minority 0.14 × 2, 0.07, 0.06, 0.05; Ti1, majority 0.99, 0.45, 0.15, 0.14, 0.07 and minority 0.14, 0.13, 0.06 × 2, 0.05.", "The electrons with a U may settle in several states, and this is the lowest that a search found in this cell. The orbitals with a U have less symmetry than the starting structure, and the atoms were free to follow.", "Its Fermi level lies about 0.6 eV above a gap of about 0.4 eV, with 1 electron between them for every 13 atoms.", "The crystal comes out as a metal with its U, which suits insulators: a U favours moments, and an order of charges or orbitals that would open a gap can be missed."]}, "run_times": {"relaxation_and_ground_state": ["The learned potential PET-MAD, first guess at the structure, which DFT may not use (13 atoms): 13 s on 4 vCPUs (AMD EPYC).", "r²SCAN+U single point, 11 runs: from 11 s (13 atoms, 54 k-points, spin-polarised) to 3.1 min (26 atoms, 16 k-points, spin-polarised, light settings) on 4 vCPUs (Intel Xeon), summing to 8.6 min.", "r²SCAN+U single point, 36 runs (spin-polarised): from 8 s (13 atoms, 112 k-points, light settings) to 2.4 min (26 atoms, 224 k-points) on 16 vCPUs, summing to 19 min.", "r²SCAN+U search for the lowest filling of the orbitals, 4 runs (spin-polarised, light settings): from 67 s (26 atoms, 8 k-points) to 5.2 min (13 atoms, 16 k-points) on 4 vCPUs (Intel Xeon), summing to 11 min.", "r²SCAN+U relaxation, 15 runs (spin-polarised): from 56 s (13 atoms, 180 k-points, 6 steps) to 9.7 min (26 atoms, 112 k-points, 17 steps) on 16 vCPUs (Intel Xeon), summing to 53 min.", "r²SCAN+U single point with band energies, 3 runs (13 atoms, 448 k-points, spin-polarised): from 52 s (bands at 17 k-points) to 3.3 min (bands at 350 k-points) on 16 vCPUs (Intel Xeon), summing to 5.3 min.", "Together these used 22 vCPU-hours."]}}